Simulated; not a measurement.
{"formula": "NiCu", "space_group": "Cmmm", "property": "electric field gradients and quadrupole couplings", "method": {"name": "r²SCAN", "program": "our DFT code", "known_error": "In our tests on 74 crystals, none a known magnet or with a U, 83 quadrupole couplings lay typically 10% from the measured ones, but small ones can be far off, and in four salts with nearly degenerate d orbitals Fe's Mössbauer splittings were mostly 1.6 to 3 times too large."}, "notes": ["The gradients are for atoms at rest. Vzz is the tensor's principal value of largest size. A coupling is the size of eQVzz/h, for the isotope's tabulated quadrupole moment Q (Stone, IAEA, INDC(NDS)-0833, 2021).", "The gradient at Ni is less sure than the known error says. In our repeats of gradients over 0.3 × 10²¹ V/m² that passed our other checks, our DFT code's and VASP's sizes differed by over a quarter at 17 of 48 sites of Ni and 12 of 44 of Ir, against 4% of all others.", "The gradients are those of the magnetic state, whose order, uneven filling of the orbitals or slight distortion can give a site a gradient or an asymmetry that the structure's symmetry forbids. Where it makes a site's atoms differ, the largest is given. An NQR line leaves out the hyperfine field of that order, which would split it."], "caution": "Some of these results are doubtful; see the notes after them.", "structure": {"cell": {"a": 2.586, "b": 4.109, "c": 4.123}, "sites": [["Ni", "2a", 0, 0, 0], ["Cu", "2c", 0.5, 0, 0.5]], "relaxed_in": "r²SCAN", "starting_structure": "a calculated one from the Materials Project"}, "values": {"sites": {"Ni": {"Vzz_1e21_V_per_m2": -5.0, "asymmetry": 0.22, "isotope": "61Ni", "quadrupole_coupling_size_MHz": 19.6, "highest_NQR_line_MHz": 9.87}, "Cu": {"Vzz_1e21_V_per_m2": 0.39, "asymmetry": 0.05, "Vzz_axis": "along a (towards a neighbouring Cu)", "isotope": "63Cu", "quadrupole_coupling_size_MHz": 2.07, "highest_NQR_line_MHz": 1.03}}}, "ground_state": {"method": "r²SCAN", "program": "our DFT code", "energy_above_hull_meV_per_atom": 93, "magnetic_order": "antiferromagnetic", "kind_of_order_is_decided_in_this_method": false}, "notes_on_the_results": {"notes": ["By Löwdin's projections, Cu's d orbitals hold 9.78 electrons, and dxy + dx²−y² − (dxz + dyz)/2 − dz² is +0.01, with z along the axis of Vzz. These counts move charge from anions to cations, so they compare only between sites with like neighbours, and to about 0.03 electron. A positive imbalance makes Vzz more positive, but uneven p orbitals, which aren't counted, often outweigh it.", "At Ni, a coarser mesh of k-points may change the gradient by up to a quarter, or by 0.04 × 10²¹ V/m² where it is small.", "The remaining notes are on the crystal's structure and ground state.", "Another structure of this formula, one from the Materials Project in space group R-3m, lies 53 meV per atom below the crystal.", "The magnetic order is undecided, since the lowest states are too close to rank with confidence. DFT often gives a metal weak moments that the real one lacks, so this one's may not be real."]}, "run_times": {"this_property": ["Our DFT code, r²SCAN single point with electric field gradients, 2 runs (4 atoms, spin-polarised): 41 s (10,404 k-points) and 95 s (25,432 k-points) on 16 vCPUs (AMD EPYC).", "Our DFT code, r²SCAN single point (4 atoms, 5,488 k-points, spin-polarised): 31 s on 16 vCPUs (AMD EPYC).", "Together these used 45 vCPU-minutes."]}}